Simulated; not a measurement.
{"guest": "Cl", "face": "TiN(100)", "about": "Cl in place of N, from the face inwards. That bears on whether it gathers at the face of a growing film of TiN, or is buried in it.", "method": "Plane-wave PAW DFT in VASP 6.6.1, with its usual datasets at 450 eV. rev-vdW-DF2 made the structures, from the proposals of the learned potential PET-MAD. RPBE, BEEF-vdW and r²SCAN+rVV10 are single points on those, with all lengths scaled to each one's own lattice. The face is an ideal one, in a small cell with no other defect, and energies are electronic unless they say otherwise. The slab is Ti48N48, 10.6 Å thick with its lowest 32 atoms held, in a cell of 0.72 nm² by 24.1 Å. Its k-mesh is 3×3 for structures and 4×4 shifted for energies, which are extrapolated from a Gaussian smearing of 0.2 eV, and have a dipole correction. The slab's runs have no spin, and each state was tested for a magnet from one start in rev-vdW-DF2. Against rev-vdW-DF2's, lengths are +1.1% in RPBE, +0.6% in BEEF-vdW, +0.0% in r²SCAN+rVV10. The guest is counted from HCl less ½ H2, in the gas, and the atom that it replaces from NH3 less 3/2 H2, in the gas, which needn't be in equilibrium with this compound.", "search": "One N atom was replaced in each of 3 of its planes. At each site, PET-MAD relaxed 32 starts up to 1.5 Å off the site, and DFT the lowest one or two that stayed within 2.4 Å of it and left the other atoms on theirs. Any structure in which whole planes of the film had slid was set aside, even if lower, since these values are for the unfaulted film. The guest may be lower between the atoms, on top of the face, or where a neighbour has filled the site, none of which is sought here, and nor is any barrier.", "known_errors": ["Our check against measurements, mostly quoted ones, had only lone atoms in pure metals, with no halogen and only two on a lattice site. It added the interstitials' zero-point energies. For the deepest H's energy against the enthalpy of solution in the bulk, in 14 cases (H), rev-vdW-DF2 was off by a mean 0.11 eV (24% of their mean size), and by 21% in the changes between them, which met our mark. The first figure is 42% in RPBE, 52% in BEEF-vdW and 23% in r²SCAN+rVV10. For the face's state against the deepest, beside the enthalpy of segregation, in 15 cases (C, S, Si and H), rev-vdW-DF2 was off by a mean 0.29 eV (23% of their mean size), and by 56% in the changes between them, which missed our mark. The first figure is 25% in RPBE, 25% in BEEF-vdW and 30% in r²SCAN+rVV10. Those on a lattice site were off by 0.70 eV (50%) and 0.75 eV (79%), against measurements that we had marked beforehand as weak.", "In random samples, the differences between a case's states and tops moved by a mean 0.01 eV (1% of their mean size) and at most 0.10 eV, in 174 cases, with two more k-points each way in rev-vdW-DF2. Lone atoms' formation energies then moved by a mean 0.01 eV (1% of their mean size) and at most 0.14 eV, in 171 cases. The Bader charges' grid wasn't tested.", "Our DFT code, a second code with its own datasets, differed on the energies between states and tops by a mean 0.02 eV (1% of their mean size) and at most 0.14 eV, in 122 cases, and in r²SCAN+rVV10 by a mean 0.02 eV (1% of their mean size) and at most 0.15 eV, in 122 cases. It didn't repeat the formation energies.", "On lattice sites, a larger slab moved those differences in rev-vdW-DF2 by a mean 0.11 eV (13% of their mean size) and at most 0.53 eV, in 18 cases, and the formation energies by a mean 0.09 eV (5% of their mean size) and at most 0.59 eV, in 20 cases.", "Between the atoms, a larger slab moved those differences in rev-vdW-DF2 by a mean 0.08 eV (4% of their mean size) and at most 0.37 eV, in 9 cases, and the formation energies by a mean 0.05 eV (4% of their mean size) and at most 0.20 eV, in 9 cases.", "With three times the starts, on the same potential, 1 of 119 states and 1 of 15 tops were new or over 0.05 eV lower."], "sites": [{"site_under_the_outermost_atoms_Å": 0.0, "the_guest_lies": "beside or over the vacancy, rather than in it", "formation_energy_eV": {"rev-vdW-DF2": -0.2, "RPBE": -0.32, "BEEF-vdW": -0.29, "r²SCAN+rVV10": -0.18, "range": "0.14 eV, 57% of their mean size", "signs": "agree"}, "energy_over_that_at_4.3_Å_eV": {"rev-vdW-DF2": -4.67, "RPBE": -4.73, "BEEF-vdW": -4.65, "r²SCAN+rVV10": -4.86, "range": "0.21 eV, 4% of their mean size", "signs": "agree"}, "in_rev-vdW-DF2": {"move_off_the_site_Å": 1.46, "height_over_the_clean_face's_outermost_atoms_Å": 1.46, "nearest_neighbours_Å": {"Ti": [2.74, 2.74, 2.74, 2.74], "N": [3.31, 3.31, 3.31, 3.31]}, "bader_charge_e": -0.76, "largest_move_of_a_film_atom_Å": 0.13, "it_and_its_neighbours_Å": "Cl 0.00 0.00 1.46; Ti 0.00 2.23 -0.13; Ti -2.23 0.00 -0.13; Ti 2.23 0.00 -0.13; Ti 0.00 -2.23 -0.13; N 2.11 2.11 0.01; N -2.11 2.11 0.01; N 2.11 -2.11 0.01; N -2.11 -2.11 0.01"}}, {"site_under_the_outermost_atoms_Å": 2.1, "the_guest_lies": "in the site", "formation_energy_eV": {"rev-vdW-DF2": 4.97, "RPBE": 5.02, "BEEF-vdW": 4.94, "r²SCAN+rVV10": 5.24, "range": "0.30 eV, 6% of their mean size", "signs": "agree"}, "energy_over_that_at_4.3_Å_eV": {"rev-vdW-DF2": 0.51, "RPBE": 0.61, "BEEF-vdW": 0.58, "r²SCAN+rVV10": 0.56, "range": "0.10 eV, 18% of their mean size", "signs": "agree"}, "in_rev-vdW-DF2": {"move_off_the_site_Å": 0.14, "height_over_the_clean_face's_outermost_atoms_Å": -2.01, "nearest_neighbours_Å": {"Ti": [2.33, 2.33, 2.33, 2.33, 2.33, 2.48]}, "bader_charge_e": -0.85, "largest_move_of_a_film_atom_Å": 0.49, "it_and_its_neighbours_Å": "Cl 0.00 0.00 -2.01; Ti 0.00 0.00 0.32; Ti 2.32 0.00 -2.15; Ti 0.00 -2.32 -2.15; Ti 0.00 2.32 -2.15; Ti -2.32 0.00 -2.15; Ti 0.00 0.00 -4.48"}}, {"site_under_the_outermost_atoms_Å": 4.3, "the_guest_lies": "in the site", "formation_energy_eV": {"rev-vdW-DF2": 4.46, "RPBE": 4.41, "BEEF-vdW": 4.36, "r²SCAN+rVV10": 4.68, "range": "0.32 eV, 7% of their mean size", "signs": "agree"}, "in_rev-vdW-DF2": {"move_off_the_site_Å": 0.1, "height_over_the_clean_face's_outermost_atoms_Å": -4.19, "nearest_neighbours_Å": {"Ti": [2.34, 2.34, 2.34, 2.34, 2.36, 2.38]}, "bader_charge_e": -0.84, "largest_move_of_a_film_atom_Å": 0.37, "it_and_its_neighbours_Å": "Cl 0.00 0.00 -4.19; Ti 0.00 2.34 -4.21; Ti 2.34 0.00 -4.21; Ti -2.34 0.00 -4.21; Ti 0.00 -2.34 -4.21; Ti 0.00 0.00 -1.83; Ti 0.00 0.00 -6.57"}}], "doubts": ["Some of these results are doubtful; see the notes after them."], "notes_on_the_results": {"doubts": ["The state at 0.0 Å may be a magnet, as its test with spin gave no usable energy."]}, "run_times": ["rev-vdW-DF2 single points on a crystal at several volumes in VASP (2 atoms): 486 s on 16 vCPUs (AMD EPYC).", "RPBE single points on a crystal at several volumes in VASP (2 atoms): 38 s on 16 vCPUs (AMD EPYC).", "BEEF-vdW single points on a crystal at several volumes in VASP (2 atoms): 399 s on 16 vCPUs (AMD EPYC).", "r²SCAN+rVV10 single points on a crystal at several volumes in VASP (2 atoms): 128 s on 16 vCPUs (AMD EPYC).", "a search with the learned potential PET-MAD, 4 runs (96 atoms): 50 to 87 s each on 16 vCPUs (AMD EPYC).", "rev-vdW-DF2 relaxation of a slab in VASP, with the learned potential PET-MAD choosing the steps, 5 runs (96 atoms): 2,180 to 4,215 s each on 16 vCPUs (AMD EPYC, Intel Xeon).", "rev-vdW-DF2 single point on a slab in VASP, with Bader's charges by critic2, 4 runs (96 atoms): 1,274 to 1,540 s each on 16 vCPUs (AMD EPYC, Intel Xeon).", "RPBE, BEEF-vdW and r²SCAN+rVV10 single points on a slab in VASP, 4 runs (96 atoms): 4,357 to 6,830 s each on 16 vCPUs (AMD EPYC, Intel Xeon).", "rev-vdW-DF2 test for spin in VASP, 4 runs (96 atoms): 8,190 to 16,120 s each on 16 vCPUs (AMD EPYC).", "rev-vdW-DF2 relaxation of a molecule, and its single points in four functionals, in VASP, 3 runs (2 to 4 atoms): 132 to 197 s each on 16 vCPUs (AMD EPYC, Intel Xeon)."]}